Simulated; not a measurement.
{"what": "Modifying a surface, as before an etch: added F, on bare diamond(100), with symmetric dimers (2×1)", "coverage": "8 F atoms in the cell, which is 7.9 per nm², or 1/2 for each (1×1) cell of the unreconstructed face", "series": "The coverage changes, through 2, 4, 8, 12, 16, 20 and 24 in the cell.", "method": "Plane-wave PAW DFT in our DFT code, with a smooth cutoff centred on 570 eV, a Γ-centred 3×3 mesh, a dipole correction, and Gaussian smearing of 0.02 eV, extrapolated to zero. Slabs and gases were relaxed in r²SCAN+rVV10. RPBE, rev-vdW-DF2 and HSE06 are single points on the r²SCAN+rVV10 structures and lattice, and of those only rev-vdW-DF2 has dispersion. The cell keeps the untreated lattice, so a modified layer can be strained. Energies have no zero-point, thermal or spin–orbit terms, and none is a barrier. Each slab's energy had a search for lower electronic states, spin-polarised ones included (a lighter one in HSE06). Each gas is the lowest of a few shapes, in each functional's own lowest spin, which needn't be the measured ground state.", "starting_surface": "C₁₂₈H₁₆, over 101.2 Å². The slab was cut from the bulk crystal, with 8 atomic layers and a back of H-ended dimers. The lowest 3 layers and their H are held. In r²SCAN+rVV10 this slab is slightly lower with weak magnetic moments, which may be an artefact of the functional.", "search": "Basin hopping with short anneals, on the learned potentials PET-MAD-XS and PET-MAD-S (1.6), which have no spin, tried 10,192 structures, with the added atoms on the surface, in its bonds and beneath it. The lowest structures with other added elements were also tried here, first on a learned potential. The surface's own atoms could move, but none was added or lost. A structure didn't count if a molecule had come off, if two like added atoms had bonded, if one lay among the held atoms, or if it stood over 6 Å above the starting top. DFT calculated 15 of them and relaxed 5, with PET-MAD-S choosing the optimiser's steps. The lowest in this cell needn't be the real surface's form, nor one that it can reach.", "known_errors": "This kind's check against measurements passed for structures, and missed for energies and levels. In r²SCAN+rVV10, 25 bond lengths of adatoms on metals, Si and Ge were off by a mean 1.3% (0.03 Å), and the commonest site was right in all 30 layers, though for I on Ni(100) the lowest structure was a rebuilt one, and not the measured overlayer. It overbound H, O, Cl and I on metals by a mean 12% of the bond to the free atom (0.41 eV in 14 cases, against a mark of 8%), and by 28% in the four with a halogen. On those 14, rev-vdW-DF2 erred by 12% and RPBE by 5%. They take the lowest calculated coverage, which can be below the measured one. In r²SCAN+rVV10, eight changes of a work function, ionisation energy or electron affinity were off by a mean 38% (0.51 eV, against a mark of 25%), and 11 of 12 measured signs were right. The largest error was 87% (2.6 eV), for O on diamond, where the search found a rebuilt layer that the real surface needn't have. No binding energy was checked on a semiconductor. Against nine measured enthalpies of reactions among main-group gases, the bare electronic energies were off by a mean 2% (0.16 eV) in r²SCAN+rVV10, 8% in RPBE, 5% in rev-vdW-DF2 and 2% in HSE06. Against four of tungsten's fluorides, which also lack spin–orbit coupling, r²SCAN+rVV10 overbound by a mean 7% (0.9 eV). Removal energies haven't been checked against measurements, and aren't etch rates. They can jump by several eV between coverages, with how well the hole heals. Of about 1,600 whose remaining atoms another calculation also reached, a fifth were over 10% lower with the rest in its lowest known form. RPBE's removal energies can be far below the others'. In one test each on Si, TiN and HfO₂, relaxing the slabs in RPBE at its own volume raised them by 1, 5 and 19% (up to 0.65 eV), which closed under a fifth of that difference. A second search, twice as hard and from another seed, ended over 0.05 eV a cell above or below the first in 3 of 78 plain overlayers, and in 33 of 76 rebuilt layers. Those 33 differed by a median 3% of the mean reaction energy (0.04 eV), and four by over 10%. On the same structures and one k-point, VASP differed from our DFT code by a mean 0.7% in both 173 reaction energies (0.01 eV) and 100 removal energies (0.03 eV).", "lowest_structure_in_r²SCAN+rVV10": "The added atoms lie on the surface, and break none of its back bonds.", "reaction_energies_eV (negative is downhill)": [{"reaction": "1/2 F₂(g) → F(surface)", "mean_from_the_starting_surface": {"r²SCAN+rVV10": -3.97, "RPBE": -3.48, "rev-vdW-DF2": -3.76, "HSE06": -3.92}, "methods_on_its_sign": "they agree", "mean_from_4_to_8_in_the_cell": {"r²SCAN+rVV10": -3.96, "RPBE": -3.47, "rev-vdW-DF2": -3.75, "HSE06": -3.91}}, {"reaction": "F(g) → F(surface)", "mean_from_the_starting_surface": {"r²SCAN+rVV10": -4.83, "RPBE": -4.46, "rev-vdW-DF2": -4.94, "HSE06": -4.69}, "methods_on_its_sign": "they agree"}, {"reaction": "HF(g) → F(surface) + 1/2 H₂(g)", "mean_from_the_starting_surface": {"r²SCAN+rVV10": -1.16, "RPBE": -0.78, "rev-vdW-DF2": -1.05, "HSE06": -1.01}, "methods_on_its_sign": "they agree"}], "taking_off_an_atom": {"about": "The energy to take one atom of the surface into the gas, alone or with ligands from within 5 Å. PET-MAD-S ranked up to 12 unlike atoms that have enough within that reach, mostly with only their own and the nearest others, and DFT relaxed what the easiest of those left behind. That had no further search, so each value is an upper bound on its reaction's energy in this cell. A lone atom was taken from a modified site. Bonds and moves are net changes, since a like atom can drop into the hole. Only these products were tried.", "from_this_surface": [{"leaves_as": "CF(g)", "its_unpaired_electrons_in_r²SCAN+rVV10": 1, "energy_eV": {"r²SCAN+rVV10": 8.33, "RPBE": 7.76, "rev-vdW-DF2": 8.61, "HSE06": 8.67}, "methods_on_the_sign": "they agree", "bonds_cut": {"C–C": 3}, "its_ligands": "It had 1 of its 1 ligand already.", "atoms_tried": 4, "largest_move_of_the_rest_Å": 0.74, "doubts": ["Some of these results are doubtful; see the notes after them."], "notes_on_the_results": {"doubts": ["In r²SCAN+rVV10 the program warned of: unconfirmed state.", "In RPBE the program warned of: unconfirmed state.", "In rev-vdW-DF2 the program warned of: unconfirmed state."]}}, {"leaves_as": "CF₂(g)", "its_unpaired_electrons_in_r²SCAN+rVV10": 0, "energy_eV": {"r²SCAN+rVV10": 8.27, "RPBE": 7.22, "rev-vdW-DF2": 8.2, "HSE06": 8.35}, "methods_on_the_sign": "they agree", "bonds_cut": {"C–C": 3, "C–F": 2}, "its_ligands": "It had none of its 2 ligands, and took 2 from other atoms.", "atoms_tried": 4, "largest_move_of_the_rest_Å": 0.48}, {"leaves_as": "CF₄(g)", "its_unpaired_electrons_in_r²SCAN+rVV10": 0, "energy_eV": {"r²SCAN+rVV10": 8.49, "RPBE": 7.6, "rev-vdW-DF2": 8.84, "HSE06": 8.61}, "methods_on_the_sign": "they agree", "bonds_cut": {"C–C": 3, "C–F": 4}, "its_ligands": "It had none of its 4 ligands, and took 4 from other atoms.", "atoms_tried": 4, "largest_move_of_the_rest_Å": 0.49}], "from_the_starting_surface": [{"leaves_as": "C(g)", "its_unpaired_electrons_in_r²SCAN+rVV10": 2, "energy_eV": {"r²SCAN+rVV10": 9.87, "RPBE": 9.75, "rev-vdW-DF2": 10.45, "HSE06": 10.34}, "methods_on_the_sign": "they agree", "bonds_cut": {"C–C": 3}, "atoms_tried": 3, "largest_move_of_the_rest_Å": 0.55, "doubts": ["Some of these results are doubtful; see the notes after them."], "notes_on_the_results": {"doubts": ["In r²SCAN+rVV10 the program warned of: unconfirmed state.", "In RPBE the program warned of: unconfirmed state.", "In rev-vdW-DF2 the program warned of: unconfirmed state."]}}]}, "the_modified_layer": {"about": "All in r²SCAN+rVV10, as means over each group. For the surface's own atoms, two numbers are the values before and after the modification. Bonds are judged by distance. A back bond joins two of the starting surface's atoms, other than H and terminal groups, and counts as broken once it's 25% longer or another atom has gone into it. ICOHP (more negative for a stronger covalent bond, and not a bond energy) and the bond order ICOBI come from our DFT code's own, still provisional projection, and compare only between bonds of the same elements. Bader's charges are left out where their basins are in doubt. Löwdin's depend on the projection, and show only trends.", "added_atoms": [{"atoms": "8 F, bonded to 1 C", "height_over_those_Å": 1.25, "Bader_charge_e": -0.66, "Löwdin_charge_e": -0.24, "F–C": {"length_Å": 1.359, "ICOHP_eV": -12.61, "ICOBI": 0.9}}], "lowest_and_highest_added_atom_over_the_starting_top_Å": [1.34, 1.37], "mean_distance_to_the_nearest_like_added_atom_Å": {"F": 2.67}, "the_surface's_atoms": [{"atoms": "8 C, bonded to 1 F of the added atoms", "rise_Å": 0.11, "Bader_charge_e": [-0.04, 0.64], "change_of_Löwdin_charge_e": 0.33, "size_of_the_Hirshfeld_moment_μB": [0.26, 0.01], "back_bonds_an_atom": {"before": 3.0, "kept": 3.0}, "kept_back_bonds": {"to": "C", "length_Å": [1.469, 1.561], "ICOHP_eV": [-12.84, -10.3], "ICOBI": [1.185, 0.921]}}], "broken_back_bonds_in_the_cell": 0, "the_cell's_net_and_summed_absolute_moments_μB": {"before": [0.0, 4.2], "after": [0.0, 1.3]}}, "levels_eV": {"about": "The edges are the highest filled and lowest empty levels on the mesh, from the vacuum over the top face. The whole slab's are often states of its untreated back. They are a thin slab's, which may be surface states, and aren't the bulk's ionisation energy or electron affinity.", "edges": {"r²SCAN+rVV10": {"before": {"whole_slab": [-5.97, -4.09]}, "after": {"whole_slab": [-7.45, -4.76]}}, "HSE06": {"before": {"whole_slab": [-6.35, -3.8]}, "after": {"whole_slab": [-7.99, -4.39]}}}, "rise_of_the_vacuum_level_over_the_held_atoms'_potential": {"r²SCAN+rVV10": 1.01, "RPBE": 0.88, "rev-vdW-DF2": 0.87, "HSE06": 1.08}}, "other_structures": {"others_that_r²SCAN+rVV10_relaxed_to_within_0.01_to_0.2_eV_a_cell": 0, "some_with_other_sites_or_bonds (which needn't be the next lowest)": [{"r²SCAN+rVV10_energy_above_this_one_eV_a_cell": 1.76, "added_atoms": "8 F bonded to 1 C. Broken bonds of the surface's own: 2. New ones: 2."}]}, "structure": {"about": "Relaxed in r²SCAN+rVV10, in Cartesian Å, and without its 64 deepest atoms.", "cell": [[10.062, 0.0, 0.0], [0.0, 10.062, 0.0], [0.0, 0.0, 27.0]], "added": ["F 7.55 3.86 10.40", "F 2.52 3.86 10.40", "F 5.03 8.89 10.40", "F 0.00 8.89 10.40", "F 5.03 6.22 10.37", "F 7.55 1.19 10.37", "F 2.52 1.19 10.37", "F 0.00 6.22 10.37"], "others": ["C 7.55 3.35 9.14", "C 2.52 3.35 9.14", "C 0.00 8.38 9.14", "C 5.03 8.38 9.14", "C 7.55 1.72 9.12", "C 0.00 6.75 9.12", "C 2.52 1.72 9.12", "C 5.03 6.75 9.12", "C 0.00 3.22 9.00", "C 5.03 3.22 9.00", "C 7.55 8.26 9.00", "C 2.52 8.26 9.00", "C 7.55 6.88 8.99", "C 0.00 1.85 8.99", "C 2.52 6.88 8.99", "C 5.03 1.85 8.99", "C 6.30 3.71 8.33", "C 8.79 3.71 8.33", "C 1.27 3.71 8.33", "C 3.76 3.71 8.33", "C 6.28 8.75 8.33", "C 8.82 8.75 8.33", "C 1.25 8.75 8.33", "C 3.78 8.75 8.33", "C 6.28 6.40 8.31", "C 6.30 1.37 8.31", "C 8.82 6.40 8.31", "C 8.79 1.37 8.31", "C 1.25 6.40 8.31", "C 3.78 6.40 8.31", "C 3.76 1.37 8.31", "C 1.27 1.37 8.31", "C 6.29 5.04 7.52", "C 3.77 5.04 7.52", "C 8.80 5.04 7.52", "C 1.26 5.04 7.52", "C 6.29 0.01 7.52", "C 8.80 0.01 7.52", "C 3.77 0.01 7.52", "C 1.26 0.01 7.52", "C 6.32 2.56 7.30", "C 8.78 2.56 7.30", "C 1.29 2.56 7.30", "C 3.75 2.56 7.30", "C 6.26 7.59 7.30", "C 8.83 7.59 7.30", "C 1.23 7.59 7.30", "C 3.80 7.59 7.30", "C 5.03 5.04 6.59", "C 0.00 5.04 6.59", "C 7.55 0.01 6.59", "C 7.55 5.04 6.59", "C 2.52 5.04 6.59", "C 2.52 0.01 6.59", "C 5.03 0.01 6.59", "C 0.00 0.01 6.59", "C 5.03 2.56 6.47", "C 0.00 2.56 6.47", "C 7.55 7.59 6.47", "C 2.52 7.59 6.47", "C 7.55 2.56 6.43", "C 2.52 2.56 6.43", "C 5.03 7.59 6.43", "C 0.00 7.59 6.43", "C 7.55 6.29 5.69", "C 2.52 6.29 5.69", "C 5.03 1.26 5.69", "C 0.00 1.26 5.69", "C 5.03 6.29 5.68", "C 7.55 1.26 5.68", "C 0.00 6.29 5.68", "C 2.52 1.26 5.68", "C 5.03 3.82 5.57", "C 0.00 3.82 5.57", "C 7.55 8.85 5.57", "C 2.52 8.85 5.57", "C 7.55 3.82 5.56", "C 2.52 3.82 5.56", "C 5.03 8.85 5.56", "C 0.00 8.85 5.56"]}, "run_times": ["r²SCAN+rVV10 relaxation of the starting surface in our DFT code, with other functionals' single points (144 atoms): 2,129 s on 16 vCPUs (AMD EPYC).", "r²SCAN+rVV10 relaxations of a gas in our DFT code, with other functionals' single points, 8 runs (1 to 5 atoms): 29 to 1,851 s each on 8 vCPUs (AMD EPYC).", "relaxations with the treatment undone, on the learned potential PET-MAD-S (1.6): 55 s on 16 vCPUs (AMD EPYC).", "r²SCAN+rVV10 relaxations of the surfaces that products leave behind, in our DFT code, with other functionals' single points, 2 runs (143 to 150 atoms): 2,890 to 14,231 s each on 16 vCPUs (AMD EPYC).", "HSE06 single points in our DFT code, from r²SCAN+rVV10's states, 2 runs (143 to 147 atoms): 88 to 200 s each on one H200.", "basin hopping on the learned potentials PET-MAD-XS and PET-MAD-S (1.6), 2 runs (152 atoms): 2,222 to 3,929 s each on 16 vCPUs (AMD EPYC).", "r²SCAN+rVV10 relaxations of a coverage's candidates in our DFT code, with other functionals' single points (152 atoms): 9,238 s on 16 vCPUs (AMD EPYC).", "relaxations with a learned potential, and not DFT, 2 runs (152 atoms): 1 s each on one shared H100.", "a look for atoms to remove, on the learned potential PET-MAD-S (1.6): 63 s on 16 vCPUs (Intel Xeon)."]}